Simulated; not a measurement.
{"formula": "Y2MoO6", "space_group": "I4_1/acd", "property": "dielectric response", "method": {"name": "r²SCAN perturbation theory, at 0 K", "program": "dft", "known_error": "In our tests against measurements, in r²SCAN, electronic permittivities under 5, in transition metals' compounds, were typically 10% off (4 crystals), and static ones under 20 were 4% off (85, mostly measured at room temperature)."}, "notes": ["The indices and the reflectance, at normal incidence, hold well below the gap and above the vibrations, and the polarisability is by Clausius and Mossotti's relation. A single permittivity is a mean over directions, and the single index and the reflectance follow from the mean electronic permittivity. The principal indices are listed lowest first, and the birefringence is their spread.", "Tensors have x along a and y in the plane of a and b, and a Born tensor is that of the atom at its site's listed position, with a row for each direction of the field. An element's sites are numbered in the structure's order.", "The listed frequencies are harmonic, at Γ and transverse, with each degenerate set given once. Stability away from Γ wasn't calculated.", "The remaining notes are on the crystal's structure and ground state.", "The gap in r²SCAN is typically 20 to 30% too narrow, by our tests."], "caution": "The crystal's structure or ground state is in some doubt; see the notes after the results.", "structure": {"origin_choice": 2, "cell": {"a": 5.474, "c": 30.93}, "sites": [["Y", "16d", 0, 0.25, 0.0366], ["Mo", "8a", 0, 0.25, 0.375], ["O", "16e", 0.2424, 0, 0.25], ["O", "32g", 0.1738, 0.0716, 0.8377]], "relaxed_in": "r²SCAN", "starting_structure": "a guess, made by putting other elements into another crystal's structure, and relaxing or resizing it with learned potentials"}, "values": {"static_permittivity": 15.9, "electronic_permittivity": 4.28, "ionic_permittivity": 11.6, "refractive_index": 2.07, "principal_refractive_indices": [2.06, 2.073, 2.073], "birefringence": 0.013, "reflectance_below_the_gap": 0.121, "electronic_polarisability_Å3_per_formula_unit": 14.4, "static_permittivity_tensor": [[17.5, 0, 0], [0, 17.5, 0], [0, 0, 12.6]], "electronic_permittivity_tensor": [[4.3, 0, 0], [0, 4.3, 0], [0, 0, 4.25]], "born_charges_e": [{"site": "Y", "mean": 4.03, "tensor": [[4.04, 0.37, 0], [-0.56, 4.01, 0], [0, 0, 4.02]]}, {"site": "Mo", "mean": 4.99, "tensor": [[5.32, 0.01, 0], [-0.01, 5.32, 0], [0, 0, 4.33]]}, {"site": "O1", "mean": -2.55, "tensor": [[-2.69, 0, 0], [0, -2.69, 0.25], [0, 0.11, -2.26]]}, {"site": "O2", "mean": -1.99, "tensor": [[-1.97, 0.64, 0.76], [0.63, -2.02, -0.8], [0.75, -0.79, -1.96]]}], "infrared_active_frequencies_cm-1": [30, 73, 89, 114, 161, 172, 235, 236, 260, 283, 309, 322, 349, 363, 384, 424, 491, 751, 795, 856], "permittivity_that_each_adds": [0.08, 0.03, 3.73, 0.41, 0.41, 1.68, 0.01, 0.0, 0.0, 0.23, 0.03, 1.31, 0.86, 0.19, 1.17, 0.09, 0.69, 0.53, 0.0, 0.15], "other_optical_frequencies_cm-1": [51, 61, 112, 115, 116, 139, 143, 158, 163, 169, 176, 177, 177, 178, 192, 206, 236, 237, 263, 265, 268, 300, 303, 310, 312, 314, 320, 328, 331, 349, 352, 355, 380, 407, 407, 414, 450, 451, 463, 465, 530, 532, 594, 611, 612, 614, 615, 737, 738, 751, 795, 851, 851, 879, 879, 916], "highest_polar_longitudinal_frequency_cm-1": 916}, "ground_state": {"method": "r²SCAN", "program": "dft", "energy_above_hull_meV_per_atom": 18, "magnetic_order": "none"}, "notes_on_the_results": {"notes": ["Of the 11.6 that the ions add to the mean permittivity, 3.73 comes from the vibration at 89 cm⁻¹ (kinetic energy 36% O, 35% Y and 28% Mo), 1.68 from that at 172 cm⁻¹ (45% Y, 32% Mo and 24% O) and 1.31 from that at 322 cm⁻¹ (90% O). The polar vibrations' mean frequency, weighted by what each adds and taken over inverse squares, is 136 cm⁻¹. That leaves out those under 73 cm⁻¹, which together add only 0.08.", "The lowest optical vibration's kinetic energy is 38% Y, 37% Mo and 26% O, and the highest one's 76% O and 24% Mo.", "The structure's symmetry forbids piezoelectricity.", "The remaining notes are on the crystal's structure and ground state.", "The crystal lies 18 meV per atom above another structure of this formula, a measured one (COD 1533443) in space group C2/c."]}, "run_times": {"this_property": ["r²SCAN DFPT Γ-point phonons, permittivity and Born charges with their ground state (36 atoms, 49 k-points, further k-points of its own for the field's response): 2.5 min on 16 vCPUs (Intel Xeon)."]}}